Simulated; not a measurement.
{"formula": "MoCo2", "space_group": "Cmcm", "property": "magnetocrystalline anisotropy and orbital moments", "method": {"name": "r²SCAN with spin–orbit coupling, in the projected form, by second variation, summed by tetrahedra, without the spins' canting", "program": "dft", "known_error": "On 20 ferromagnetic metals in our tests, given their measured structures and orders, it had the measured easy direction for 16 and the anisotropy constant within a factor of two for 10, but another order can reverse its sign. r²SCAN has no unique form for spins that can tilt. On 60 random magnets with small cells, in the DFT code but with smearing, older PAW data and coarser k-meshes, the spin–orbit part in its multicollinear form, which we trust less, differed from the projected form's by a median of 21%, and had the other sign for 6."}, "notes": ["The anisotropy is for 0 K, and includes the dipolar energy. We haven't tested the orbital moments against measurements.", "The remaining notes are on the crystal's structure and ground state.", "r²SCAN puts the magnetic metals Cr, Fe and Co too low in energy beside many of their compounds, so one that has been made can seem unstable, most of all where that element is among its competing phases.", "r²SCAN can give a metal moments that are too large, or that the real one lacks, and can choose the wrong order."], "caution": "The crystal's structure or ground state is in some doubt; see the notes after the results.", "structure": {"cell": {"a": 2.675, "b": 13.097, "c": 4.199}, "sites": [["Mo", "4c", 0, 0.1089, 0.25], ["Co", "4c", 0, 0.4414, 0.25], ["Co", "4c", 0, 0.7784, 0.25]], "relaxed_in": "r²SCAN", "starting_structure": "a calculated one from the Alexandria database"}, "values": {"anisotropy_constant_MJ_per_m3": 0.84, "anisotropy_energy_meV_per_magnetic_atom": 0.096, "easy_axis": "c", "hard_axis": "[1 −0.14 0]", "direction_is_clear_of_the_k_point_error": true, "orbital_moments_μB": {"spins along c": {"Co1": 0.066, "Co2": 0.089}, "spins along [1 0.29 0]": {"Co1": 0.059, "Co2": 0.075}}}, "ground_state": {"method": "r²SCAN", "program": "dft", "energy_above_hull_meV_per_atom": 177, "magnetic_order": "antiferromagnetic", "kind_of_order_is_decided_in_this_method": false}, "notes_on_the_results": {"notes": ["In the calculated order, spins are opposed in half of the Co1–Co2 pairs at 2.52 Å and in half of the Co2–Co2 pairs at 2.60 Å. An element's sites are numbered as they come in the structure. The real crystal's pattern can be another.", "Spin–orbit coupling is added to the collinear state by second variation. In r²SCAN the spin moments within atomic spheres are Mo ±0.12, Co1 ±1.39, Co2 ±1.46 μB.", "The easiest direction is c. Spins along [1 0.29 0] cost 0.096 meV per magnetic atom more, and along [1 −0.14 0], the hardest, 0.178. The barrier between the first two is K = 0.84 MJ/m³, to within about 0.02 from the k-points and how they are summed. The order has less symmetry than the crystal, and this is for the domain whose spins are reversed by the shortest step along [1 −1 0] and kept by that along [110].", "In meV per magnetic atom, the energy along [1 0.29 0] less that along c is made of +0.097 from spin–orbit coupling in second variation with smearing, +0.005 from removing the smearing and −0.006 from the dipolar fields between the atoms (without a sample's shape). Half the change in each element's spin–orbit energy is Mo +0.018, Co +0.078. That splits what two elements cause together equally between them, and would add up to the first part if second order were exact.", "Orbital moments are means over a site's atoms, projected on orthogonalised (Löwdin) atomic orbitals, in second variation, and positive where parallel to the atom's spin.", "The dipolar part is summed over the spin density of the run without spin–orbit coupling. It leaves out each atom's field on itself, taking an atom to be all the points that lie nearest to it.", "In its projected form, r²SCAN sees the spin density only along the direction that is being tested, so a tilt of the spins away from that direction has no exchange field. Symmetry lets the spins cant when they lie along some of these directions. The projected form leaves out the energy of that canting, which can exceed the whole anisotropy, and reverse its sign.", "The finest k-mesh has 2,016 points. The directions' energies are summed on it by tetrahedra, which have no smearing but converge more slowly with the k-mesh. The density, the spin and orbital moments and the elements' shares have a Gaussian smearing of 0.1 eV. The PAW data and the cutoff, of 561 eV, are the defaults of the DFT code.", "The remaining notes are on the crystal's structure and ground state.", "Another structure of this formula, one built by analogy with a form of MoFe₂, in space group P6_3/mmc, lies 111 meV per atom below the crystal.", "In its magnetic order, a distortion strains the crystal by up to 0.8% and shifts atoms by up to 0.02 Å, which is averaged out in the structure that is given."]}, "run_times": {"this_property": ["r²SCAN single point (12 atoms, 252 k-points, spin-polarised): 76 s on 8 vCPUs (Intel Xeon).", "NumPy and SciPy, dipolar sum over the spin density: 11 s on 8 vCPUs (Intel Xeon).", "r²SCAN single point with force-theorem magnetic anisotropy, continued from the converged state (12 atoms, 252 k-points, 2,016-point k-mesh for the non-self-consistent bands, spin-polarised): 9.2 min on 8 vCPUs (Intel Xeon).", "Together these used 85 vCPU-minutes."]}}